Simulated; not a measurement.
{"case": "P in place of Si at the interface of Pt₂Si(001) on Si(001)", "method": "The results below are calculated by density functional theory, and not measured. Each follows the name of its functional. The learned potential PET-MAD relaxed 223 starting structures. From its lowest and displacements of the best, r²SCAN in our DFT code (PAW, 500 eV, Gaussian smearing of 0.1 eV) relaxed 19 to 0.02 eV/Å on a shifted 3×3 k-mesh, and gave the listed sites' values on 6×6. The slab has a dipole correction. Its two ends are held, at the distance that PET-MAD's relaxation or else the clean cell gave, unless r²SCAN's stress across it was over 0.3 GPa and so reset that. HSE06, also in our DFT code, ran on the whole cell at r²SCAN's structures. Its value is its difference from r²SCAN on 4×4, added to r²SCAN's. Taking that on 3×3 instead moves the energies and shifts that are given by up to 0.03 eV. Band edges are the bulk crystal's in the same functional, placed in the cell by the potential at its atoms. For the lower density, only each region's lowest site, and any undistorted rival of a distorted one, were relaxed again by r²SCAN in a wider cell, with spin where they had it and values on 3×3. The meshes leave a change of under about 0.03 eV between the densities unresolved. A site has spin only where a moment is given. Nothing has spin–orbit coupling.", "check_against_measurements": "This method failed its check against measurements: r²SCAN missed 14 segregation and partition energies at silicides and germanides by 0.46 eV (root mean square), against 0.28 eV for guessing zero, though nearly all of those rest on one study each and about half weren't at equilibrium. Its shifts at the lowest site missed 22 measured changes in the effective barrier, mostly at unknown densities of dopant, by 0.26 eV, against 0.29 eV for guessing no change, and had the right sign for only 11 of the 15 that were 0.1 eV or more. No measurement tested the segregation energy from the semiconductor's interior, which site is lowest, the barriers themselves, or any value in HSE06 or at the lower density.", "numerical_checks": "In 24 cases at contacts, r²SCAN single points in VASP came within 0.08 eV of our DFT code's for one segregation energy each and any shift, and a finer k-mesh moved those by up to 0.04 eV. A longer search found no lower site for that energy but for a form of Se in Si that only a dense sheet can take. A slab thinner by a fifth moved four dopants' energies at one contact by up to 0.07 eV from the semiconductor's interior and 0.13 eV from the metal's.", "limits": "This is one ordered interface at 0 K, with one dopant atom in each cell. It has no steps, dislocations, vacancies, clusters or second phases, which can dominate a real sample, and nothing tests whether so much of the dopant would dissolve.", "interface": "Calculated figures here are r²SCAN's, unless another method is named. Pt₂Si (ThH₂ type, space group I4/mmm, with a = 3.94 and c = 5.96 Å before straining) is laid with its (001) face on Si(001), and its [1 0 0] direction along the semiconductor's [1 1 0]. The semiconductor has r²SCAN's own lattice, and the contact is strained to fit it, by −2.4% both along that direction and across it. That leaves it under a mean compression of 6.2 GPa, which a relaxed film lacks. That stress raises a dopant's energy inside the contact by about 0.19 eV for each 5 Å³ that it adds, and does the opposite for one that shrinks the crystal. This orientation was picked because it fits a small cell, and needn't be the one in which a real film grows. The Si ends in a plane of 4 Si, with 2 bonds between those atoms. The next plane has 4 Si, and the one over it 8 Pt. The bonds from the semiconductor to the contact, up to 1.2 times the sum of the covalent radii, are 4 Si–Si of 2.35 Å. The slab has 30 Å of the semiconductor under 15 Å of the contact. The contact's far face is held on the strained crystal's sites, and is bare. Hydrogen closes every bond of the semiconductor's far face. The learned potential PET-MAD searched over where each crystal ends and how the two lie, with single atoms of Pt and Si added or removed, and r²SCAN relaxed 10 of its lowest structures. The lowest of those was taken. Short anneals with that potential then found no lower arrangement of the same atoms. The search may have missed a lower structure, and kept only abrupt ones, so any mixing or further reaction of the two crystals is left out. The structure wasn't compared with a measured one.", "definitions": "The segregation energy is that of the cell with P on the lowest site found at the interface, less that with it on the lowest found in one side's interior, both in place of Si. It is negative where the dopant prefers the interface, which reaches from about 4.1 Å under the boundary to 3.3 Å over it. The boundary is the height at which Si, below, meets Pt₂Si. The energies in sites count from that lowest site at the interface. Every cell is neutral and has one dopant, so in an interior too the dopants form a sheet. Its carriers can pass to the other side, 1 to 2 nm away, so that reference isn't a bulk crystal's at a set Fermi level. The shift is the doped cell's barrier for electrons less the clean cell's, from the electrostatic potential at the deep atoms of each side, so that it includes any band bending in the first 1 to 2 nm. The barrier for holes changes by as much the other way. A barrier lies between the Fermi level and a band edge of bulk Si, and is negative where the Fermi level is in that band. P was also tried in place of Pt or as an interstitial, with DFT only where the potential put that near the lowest. Sites that replace different atoms are compared at the chemical potentials that the crystals Si and Pt₂Si set.", "warnings": ["Some of these results are doubtful; see the notes after them."], "dopant_density_in_1e14_per_cm2": 1.69, "segregation_energy_eV": {"from the interior of Si": {"r2SCAN": -0.23, "HSE06": -0.28}, "from the interior of Pt₂Si": {"r2SCAN": -1.04, "HSE06": -0.97}}, "electron_barrier_shift_eV": {"r2SCAN": -0.19, "HSE06": -0.3}, "lowest_site_at_the_interface": {"relaxed_in": "r2SCAN", "place": "the third atomic layer of Si", "sort": "in place of Si", "height_over_the_boundary_A": -3.9, "neighbours": "4 Si at 2.33 to 2.34 Å", "replaces_atom": 86}, "partition_energy_eV": {"inside Pt₂Si less inside Si": {"r2SCAN": 0.81, "HSE06": 0.69}}, "barriers_eV": {"r2SCAN": {"clean": {"for electrons": 0.17, "for holes": 0.61}, "doped": {"for electrons": -0.02, "for holes": 0.8}}, "HSE06": {"clean": {"for electrons": 0.29, "for holes": 0.86}, "doped": {"for electrons": -0.01, "for holes": 1.16}}}, "at_a_lower_density_in_r2SCAN": {"dopant_density_in_1e14_per_cm2": 0.84, "segregation_energy_eV": {"from the interior of Si": -0.27, "from the interior of Pt₂Si": -1.12}, "electron_barrier_shift_eV": -0.23, "neighbours_at_the_interface": "4 Si at 2.31 to 2.33 Å"}, "sites": [{"relaxed_in": "r2SCAN", "place": "the interior of Si", "sort": "in place of Si", "height_over_the_boundary_A": -14.6, "neighbours": "4 Si at 2.36 Å", "replaces_atom": 54, "counts_as_the_interface": false, "energy_eV": {"r2SCAN": 0.23, "HSE06": 0.28}, "raises_the_upper_ends_levels_against_the_lowers_by_eV": {"r2SCAN": 0.21}}, {"relaxed_in": "r2SCAN", "place": "the seventh atomic layer of Si", "sort": "in place of Si", "height_over_the_boundary_A": -9.2, "neighbours": "4 Si at 2.35 to 2.36 Å", "replaces_atom": 58, "counts_as_the_interface": false, "energy_eV": {"r2SCAN": 0.18}, "raises_the_upper_ends_levels_against_the_lowers_by_eV": {"r2SCAN": 0.17}}, {"relaxed_in": "r2SCAN", "place": "the third atomic layer of Si", "sort": "in place of Si", "height_over_the_boundary_A": -3.9, "neighbours": "4 Si at 2.33 to 2.34 Å", "replaces_atom": 86, "counts_as_the_interface": true, "energy_eV": {"r2SCAN": 0.0, "HSE06": 0.0}, "electron_barrier_shift_eV": {"r2SCAN": -0.19, "HSE06": -0.3}}, {"relaxed_in": "r2SCAN", "place": "the second atomic layer of Si", "sort": "in place of Si", "height_over_the_boundary_A": -2.4, "neighbours": "4 Si at 2.32 to 2.40 Å", "replaces_atom": 81, "counts_as_the_interface": true, "energy_eV": {"r2SCAN": 0.13}, "electron_barrier_shift_eV": {"r2SCAN": -0.19}}, {"relaxed_in": "r2SCAN", "place": "the first atomic layer of Si", "sort": "in place of Si", "height_over_the_boundary_A": -1.1, "neighbours": "4 Si at 2.35 to 2.40 Å", "replaces_atom": 82, "counts_as_the_interface": true, "energy_eV": {"r2SCAN": 0.05, "HSE06": 0.03}, "electron_barrier_shift_eV": {"r2SCAN": -0.18, "HSE06": -0.3}}, {"relaxed_in": "r2SCAN", "place": "the first atomic layer of Pt₂Si", "sort": "in place of Si", "height_over_the_boundary_A": 1.1, "neighbours": "1 Si at 2.29 Å and 4 Pt at 2.36 to 2.37 Å", "replaces_atom": 91, "counts_as_the_interface": true, "energy_eV": {"r2SCAN": 0.41}, "electron_barrier_shift_eV": {"r2SCAN": -0.11}}, {"relaxed_in": "r2SCAN", "place": "the interior of Pt₂Si", "sort": "in place of Si", "height_over_the_boundary_A": 10.2, "neighbours": "8 Pt at 2.43 to 2.47 Å", "replaces_atom": 140, "counts_as_the_interface": false, "energy_eV": {"r2SCAN": 1.04, "HSE06": 0.97}}], "change_in_an_electrons_potential_energy": {"about": "In r²SCAN, with the dopant on that lowest site: the median over the other atoms in slices of 4 Å, against the deep atoms of Si.", "height_over_the_boundary_A": [-30, -25, -21, -18, -15, -11, -6, -2, 2, 6, 10, 14, 16], "eV": [0.01, 0.01, 0.0, -0.01, -0.03, -0.09, -0.19, -0.1, 0.15, 0.18, 0.19, 0.19, 0.18]}, "structures": {"about": "Cartesian positions in Å, both relaxed in r²SCAN. The doped one has the lowest site at the interface, and began from PET-MAD's relaxed structure. Atoms count from 1.", "cell": [[7.6993, 0.0, 0.0], [0.0, 7.6993, 0.0], [0.0, 0.0, 61.5656]], "boundary_z": 38.73, "held_atoms": [1, 2, 9, 10, 17, 18, 25, 26, 33, 34, 35, 36, 37, 38, 39, 40, 131, 132, 134, 141, 142, 144, 151, 152, 154, 161, 162, 164], "clean": ["Si 3.554 3.857 7.873", "Si 3.902 5.782 9.159", "Si 5.823 1.932 10.519", "Si 5.786 3.857 11.879", "Si 0.012 0.007 13.241", "Si 0.014 1.933 14.602", "Si 1.939 5.781 15.964", "Si 1.939 0.008 17.325", "Si 3.554 0.007 7.873", "Si 3.902 1.932 9.159", "Si 5.823 5.782 10.519", "Si 5.786 0.007 11.880", "Si 0.012 3.857 13.240", "Si 0.014 5.782 14.602", "Si 1.939 1.933 15.964", "Si 1.939 3.857 17.327", "Si 7.404 3.857 7.874", "Si 0.053 5.782 9.159", "Si 1.973 1.932 10.519", "Si 1.937 3.857 11.879", "Si 3.861 0.007 13.241", "Si 3.864 1.933 14.602", "Si 5.789 5.781 15.964", "Si 5.789 0.008 17.325", "Si 7.404 0.008 7.873", "Si 0.053 1.932 9.159", "Si 1.973 5.782 10.519", "Si 1.937 0.007 11.880", "Si 3.861 3.857 13.240", "Si 3.864 5.782 14.602", "Si 5.789 1.933 15.964", "Si 5.789 3.857 17.327", "H 2.081 3.857 7.671", "H 4.121 3.857 6.500", "H 2.081 0.006 7.672", "H 4.120 0.007 6.500", "H 0.270 3.857 6.500", "H 5.930 3.857 7.672", "H 5.931 0.008 7.671", "H 0.271 0.008 6.500", "Si 3.864 3.857 18.689", "Si 3.864 5.784 20.050", "Si 5.789 1.930 21.412", "Si 5.789 3.857 22.768", "Si 0.015 0.008 24.143", "Si 0.015 1.940 25.497", "Si 1.940 5.771 26.859", "Si 1.940 0.008 28.198", "Si 3.865 3.858 29.614", "Si 3.864 0.008 18.686", "Si 3.864 1.931 20.050", "Si 5.789 5.785 21.411", "Si 5.789 0.008 22.779", "Si 0.015 3.858 24.128", "Si 0.015 5.775 25.497", "Si 1.940 1.944 26.859", "Si 1.940 3.858 28.243", "Si 3.865 0.008 29.550", "Si 0.014 3.857 18.689", "Si 0.015 5.784 20.050", "Si 1.940 1.930 21.412", "Si 1.940 3.857 22.768", "Si 3.864 0.008 24.143", "Si 3.865 1.940 25.497", "Si 5.789 5.771 26.859", "Si 5.790 0.008 28.198", "Si 0.015 3.857 29.614", "Si 0.015 0.008 18.686", "Si 0.015 1.931 20.050", "Si 1.939 5.785 21.412", "Si 1.940 0.008 22.779", "Si 3.865 3.857 24.128", "Si 3.865 5.774 25.497", "Si 5.790 1.944 26.859", "Si 5.790 3.857 28.243", "Si 0.015 0.008 29.550", "Si 3.865 5.817 30.943", "Si 5.790 1.885 32.304", "Si 5.790 3.858 33.565", "Si 0.015 0.008 35.160", "Si 0.015 2.047 36.388", "Si 1.940 5.076 37.621", "Si 3.865 1.898 30.943", "Si 5.790 5.830 32.304", "Si 5.790 0.008 33.762", "Si 0.015 3.858 34.889", "Si 0.015 5.670 36.389", "Si 1.940 2.640 37.621", "Pt 3.865 1.942 41.278", "Pt 1.940 0.008 41.186", "Si 1.940 2.001 39.883", "Pt 1.940 3.857 44.383", "Pt 0.015 1.922 44.335", "Si 0.015 3.857 42.878", "Pt 3.865 5.774 41.278", "Pt 1.940 3.858 41.383", "Si 1.940 5.714 39.883", "Pt 1.940 0.008 44.294", "Pt 0.015 5.792 44.334", "Si 0.015 0.008 42.795", "Si 0.015 5.817 30.943", "Si 1.940 1.885 32.305", "Si 1.940 3.858 33.565", "Si 3.865 0.008 35.160", "Si 3.865 2.046 36.388", "Si 5.790 5.077 37.621", "Si 0.016 1.898 30.943", "Si 1.940 5.831 32.304", "Si 1.940 0.008 33.763", "Si 3.865 3.858 34.889", "Si 3.865 5.670 36.388", "Si 5.790 2.640 37.621", "Pt 0.015 1.942 41.278", "Pt 5.789 0.008 41.186", "Si 5.790 2.001 39.883", "Pt 5.790 3.857 44.382", "Pt 3.865 1.922 44.335", "Si 3.865 3.857 42.878", "Pt 0.015 5.774 41.278", "Pt 5.789 3.858 41.383", "Si 5.789 5.714 39.883", "Pt 5.790 0.008 44.294", "Pt 3.865 5.792 44.334", "Si 3.865 0.008 42.795", "Pt 3.865 5.785 47.395", "Pt 1.940 3.857 47.384", "Si 1.940 5.806 45.875", "Pt 1.940 0.007 50.466", "Pt 0.015 5.782 50.455", "Si 0.015 0.007 48.942", "Pt 0.015 1.932 53.533", "Pt 5.790 0.007 53.533", "Si 5.790 1.941 52.008", "Si 3.866 3.856 55.066", "Pt 3.865 1.929 47.395", "Pt 1.940 0.007 47.409", "Si 1.940 1.908 45.875", "Pt 1.940 3.857 50.441", "Pt 0.015 1.932 50.455", "Si 0.015 3.857 48.928", "Pt 0.015 5.781 53.533", "Pt 5.790 3.857 53.533", "Si 5.790 5.773 52.008", "Si 3.866 0.006 55.066", "Pt 0.015 5.785 47.395", "Pt 5.790 3.857 47.384", "Si 5.790 5.806 45.875", "Pt 5.790 0.007 50.466", "Pt 3.865 5.782 50.455", "Si 3.865 0.007 48.942", "Pt 3.865 1.932 53.533", "Pt 1.940 0.007 53.533", "Si 1.940 1.941 52.008", "Si 0.016 3.856 55.066", "Pt 0.015 1.929 47.395", "Pt 5.790 0.007 47.409", "Si 5.790 1.908 45.875", "Pt 5.790 3.857 50.441", "Pt 3.865 1.932 50.455", "Si 3.865 3.857 48.928", "Pt 3.865 5.781 53.533", "Pt 1.940 3.857 53.533", "Si 1.940 5.773 52.008", "Si 0.016 0.006 55.066"], "doped": ["Si 3.554 3.857 7.914", "Si 3.902 5.782 9.200", "Si 5.823 1.932 10.558", "Si 5.786 3.857 11.917", "Si 0.012 0.008 13.277", "Si 0.014 1.933 14.638", "Si 1.939 5.783 15.998", "Si 1.940 0.009 17.358", "Si 3.554 0.007 7.914", "Si 3.902 1.932 9.199", "Si 5.823 5.782 10.558", "Si 5.786 0.008 11.917", "Si 0.012 3.858 13.277", "Si 0.014 5.782 14.637", "Si 1.939 1.934 15.998", "Si 1.939 3.858 17.359", "Si 7.404 3.857 7.914", "Si 0.053 5.782 9.200", "Si 1.973 1.932 10.558", "Si 1.937 3.857 11.917", "Si 3.862 0.008 13.277", "Si 3.864 1.933 14.637", "Si 5.789 5.783 15.998", "Si 5.789 0.009 17.358", "Si 7.404 0.008 7.914", "Si 0.053 1.932 9.200", "Si 1.973 5.782 10.559", "Si 1.937 0.008 11.918", "Si 3.861 3.858 13.277", "Si 3.864 5.782 14.637", "Si 5.789 1.934 15.998", "Si 5.789 3.858 17.359", "H 2.081 3.857 7.712", "H 4.121 3.857 6.541", "H 2.081 0.006 7.712", "H 4.120 0.007 6.541", "H 0.270 3.857 6.541", "H 5.930 3.857 7.713", "H 5.931 0.008 7.712", "H 0.271 0.008 6.541", "Si 3.864 3.858 18.720", "Si 3.864 5.784 20.080", "Si 5.790 1.932 21.440", "Si 5.791 3.859 22.797", "Si 0.015 0.009 24.167", "Si 0.015 1.938 25.525", "Si 1.943 5.777 26.883", "Si 1.948 0.010 28.228", "Si 3.865 3.860 29.629", "Si 3.864 0.009 18.718", "Si 3.864 1.933 20.080", "Si 5.790 5.785 21.440", "Si 5.790 0.009 22.805", "Si 0.015 3.859 24.159", "Si 0.015 5.780 25.525", "Si 1.943 1.942 26.883", "Si 1.942 3.859 28.259", "Si 3.864 0.010 29.600", "Si 0.015 3.858 18.720", "Si 0.015 5.785 20.079", "Si 1.939 1.932 21.440", "Si 1.938 3.859 22.798", "Si 3.865 0.010 24.165", "Si 3.865 1.941 25.520", "Si 5.787 5.777 26.884", "Si 5.781 0.010 28.229", "Si 0.015 3.860 29.623", "Si 0.015 0.009 18.717", "Si 0.015 1.932 20.079", "Si 1.939 5.785 21.440", "Si 1.940 0.009 22.804", "Si 3.865 3.859 24.154", "Si 3.865 5.778 25.520", "Si 5.787 1.942 26.884", "Si 5.788 3.859 28.259", "Si 0.015 0.010 29.565", "Si 3.866 5.796 30.981", "Si 5.807 1.886 32.326", "Si 5.792 3.860 33.587", "Si 0.016 0.011 35.137", "Si 0.016 2.066 36.396", "Si 1.948 5.071 37.629", "Si 3.865 1.924 30.982", "Si 5.807 5.833 32.326", "Si 5.784 0.010 33.771", "P 0.015 3.860 34.899", "Si 0.016 5.654 36.396", "Si 1.948 2.648 37.629", "Pt 3.866 1.944 41.267", "Pt 1.941 0.009 41.192", "Si 1.931 1.998 39.893", "Pt 1.943 3.858 44.383", "Pt 0.017 1.924 44.341", "Si 0.016 3.859 42.885", "Pt 3.866 5.774 41.267", "Pt 1.940 3.859 41.383", "Si 1.931 5.721 39.893", "Pt 1.943 0.009 44.296", "Pt 0.016 5.793 44.340", "Si 0.016 0.009 42.806", "Si 0.016 5.817 30.950", "Si 1.924 1.887 32.326", "Si 1.939 3.860 33.588", "Si 3.865 0.010 35.169", "Si 3.867 2.039 36.404", "Si 5.785 5.071 37.630", "Si 0.016 1.903 30.950", "Si 1.925 5.832 32.326", "Si 1.947 0.010 33.770", "Si 3.865 3.860 34.932", "Si 3.867 5.681 36.404", "Si 5.785 2.648 37.630", "Pt 0.017 1.943 41.289", "Pt 5.791 0.009 41.192", "Si 5.802 1.997 39.893", "Pt 5.790 3.858 44.383", "Pt 3.866 1.924 44.331", "Si 3.866 3.858 42.876", "Pt 0.017 5.775 41.289", "Pt 5.792 3.859 41.384", "Si 5.802 5.721 39.893", "Pt 5.790 0.009 44.296", "Pt 3.866 5.793 44.331", "Si 3.866 0.009 42.795", "Pt 3.866 5.786 47.400", "Pt 1.942 3.858 47.384", "Si 1.945 5.809 45.877", "Pt 1.941 0.008 50.468", "Pt 0.016 5.783 50.455", "Si 0.016 0.008 48.943", "Pt 0.016 1.932 53.533", "Pt 5.790 0.007 53.533", "Si 5.792 1.942 52.009", "Si 3.866 3.856 55.066", "Pt 3.866 1.930 47.400", "Pt 1.942 0.008 47.412", "Si 1.945 1.908 45.877", "Pt 1.941 3.857 50.441", "Pt 0.016 1.932 50.455", "Si 0.016 3.857 48.927", "Pt 0.016 5.781 53.533", "Pt 5.790 3.857 53.533", "Si 5.792 5.772 52.009", "Si 3.866 0.006 55.066", "Pt 0.016 5.786 47.395", "Pt 5.790 3.858 47.384", "Si 5.787 5.809 45.876", "Pt 5.790 0.008 50.469", "Pt 3.865 5.782 50.460", "Si 3.865 0.008 48.946", "Pt 3.865 1.932 53.533", "Pt 1.940 0.007 53.533", "Si 1.939 1.942 52.009", "Si 0.016 3.856 55.066", "Pt 0.016 1.930 47.395", "Pt 5.790 0.008 47.412", "Si 5.787 1.908 45.877", "Pt 5.790 3.857 50.441", "Pt 3.865 1.932 50.460", "Si 3.865 3.857 48.930", "Pt 3.865 5.781 53.533", "Pt 1.940 3.857 53.533", "Si 1.939 5.772 52.009", "Si 0.016 0.006 55.066"]}, "notes_on_the_results": {"warnings": ["In r²SCAN the Fermi level of the doped cell lies at or past a band edge of Si. Carriers then limit the shift, which depends on the method's gap and the slab's thickness.", "In HSE06 the Fermi level of the doped cell lies at or past a band edge of Si. Carriers then limit the shift, which depends on the method's gap and the slab's thickness.", "In r²SCAN the fit leaves Pt₂Si under a mean pressure of 6.2 GPa, which can move a misfitting dopant's energy there by tenths of an eV from a relaxed film's."]}, "run_times": ["r²SCAN relaxation in our DFT code, 26 runs (164 to 328 atoms): 205 to 628 s each on 16 vCPUs (AMD EPYC, Intel Xeon).", "search of the dopant's sites with the learned potential PET-MAD (164 atoms): 659 s on 16 vCPUs (AMD EPYC).", "r²SCAN single point in our DFT code, 23 runs (2 to 164 atoms): 3 to 611 s each on 16 vCPUs (AMD EPYC).", "HSE06 single point in our DFT code, 5 runs (164 atoms): 553 to 712 s each on 60 vCPUs (Intel Xeon).", "HSE06 single point in our DFT code, 5 runs (164 atoms): 354 to 475 s each on 32 vCPUs (AMD EPYC).", "r²SCAN single point in our DFT code, 4 runs (328 atoms): 191 to 345 s each on 32 vCPUs (AMD EPYC).", "r²SCAN band edges of a bulk crystal in our DFT code, 2 runs (2 atoms): 5 s each on 16 vCPUs (AMD EPYC).", "HSE06 band edges of a bulk crystal in our DFT code (2 atoms): 7 s on 16 vCPUs (AMD EPYC)."]}